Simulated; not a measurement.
{"formula": "Ti0.476Zr1.524Cu", "space_group": "I4/mmm", "property": "random alloy", "of": {"alloy": "(Ti1-xZrx)2Cu", "x": 0.762}, "method": {"name": "r²SCAN on a special quasirandom cell of 63 atoms, at 0 K and without the entropy of mixing", "program": "The DFT code, and icet 4.0 for the arrangement", "known_error": "We have no test on such alloys, and in our tests on eight alloys of two metals, the mixing energy missed the measured or fitted one by 17 meV per atom on average, and by 48 in Cu–Au."}, "notes": ["Neither end member was found to have moments, and the cell was calculated without spin.", "The formation energy is relative to ω-Zr (lower in r²SCAN than its usual form), ω-Ti (lower in r²SCAN than its usual form) and fcc Cu.", "Our list of phases has no other structure of this formula, so none was compared."], "values": {"mixing_energy_meV_per_atom": 23.2, "interaction_parameter_eV_per_shared_site": 0.192, "formation_energy_eV_per_atom": -0.102, "density_g_per_cm3": 6.8, "volume_Å3_per_atom": 18.34, "volume_above_vegards_law_percent": 0.3}, "structure": {"cell": {"a": 3.16, "c": 11.021}, "sites": [[{"Ti": 0.238, "Zr": 0.762}, "4e", 0, 0, 0.3449], ["Cu", "2a", 0, 0, 0]], "relaxed_in": "r²SCAN", "starting_structure": "one between the relaxed Ti2Cu and Zr2Cu, both begun in the structure of Ti2Cu, which is a calculated one from the Materials Project"}, "ground_state": {"method": "r²SCAN", "program": "dft", "energy_above_hull_meV_per_atom": 23}, "notes_on_the_results": {"notes": ["The mixing energy takes the end members on the cell's own k-points, and would be 23.0 meV per atom with them on their usual meshes. In our tests on small cells of metals, the k-points left errors of up to 4 meV per atom in the mixing energy.", "The structure is the supercell's average, in Ti2Cu's symmetry, and the atoms lie up to 0.34 Å from its sites. A learned potential took the relaxation's first steps, and DFT finished it."]}, "run_times": {"this_property": ["r²SCAN single point, 9 runs (3 atoms): from 3 s (243 k-points, spin-polarised) to 33 s (2,520 k-points) on 4 vCPUs (AMD EPYC), summing to 65 s.", "r²SCAN single point, 2 runs: 19 s (3 atoms, 2,520 k-points) and 6.8 min (63 atoms, 120 k-points) on 16 vCPUs (AMD EPYC).", "r²SCAN relaxation, 2 runs (3 atoms, 800 k-points, 6 steps): 6 to 8 s each on 4 vCPUs (AMD EPYC).", "r²SCAN relaxation, 3 runs (5 steps): from 10 s (3 atoms, 3,888 k-points) to 5.5 min (63 atoms, 48 k-points) on 16 vCPUs (AMD EPYC), summing to 5.8 min.", "r²SCAN single point with band energies, 2 runs (3 atoms): 8 s (1,125 k-points, bands at 387 k-points) and 9 s (800 k-points, bands at 313 k-points) on 4 vCPUs (AMD EPYC).", "The learned potential PET-MAD, first guess at the structure, which DFT may not use (3 atoms): 10 s on 4 vCPUs (AMD EPYC).", "The learned potential PET-MAD, relaxations of the shaken end members, with the choice of their supercell (63 atoms): 26 s on 4 vCPUs (Intel Xeon).", "icet and the learned potential PET-MAD, search for a special quasirandom structure, and its relaxation to start DFT from (63 atoms): 29 s on 4 vCPUs (AMD EPYC).", "Together these used 3.6 vCPU-hours.", "Its runs, timed or not, include those on its pure end members."]}}